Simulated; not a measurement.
{"formula": "LaSb3O9", "space_group": "Cmcm", "property": "point defect", "of": {"defect": "Mg on La's site"}, "method": {"name": "DD-RSH-CAM supercell at one k-point, with the atoms held where r²SCAN left them after a search in PBEsol, and corrected for its size", "program": "VASP 6.6.1, with our DFT code for the band gap and the permittivities, and pydefect 0.10.1 for the correction", "known_error": "Four deep acceptors' levels were 0.4 to 1.2 eV deeper than measured."}, "notes": ["Charges from +1 to −1 were calculated, in a supercell of 104 atoms whose images lie 11.0 Å apart. There, at one mean-value k-point, away from Γ, VASP relaxed ten defect structures with PBEsol, and then, with r²SCAN, the best at each charge that the defect held. A relaxation stops, often at its first step in the second functional, once it is predicted to gain under 4 meV more in the first or 8 meV in the second, and that gain is counted. One that runs out of steps may have up to 50 meV left. The size correction (after Kumagai and Oba) uses a static permittivity of 12.7 to 19.9 by axis.", "VASP then ran DD-RSH-CAM on four of the defect's structures and on the perfect cell, with the atoms held. Those are the states that were stable in r²SCAN or might become so, and the hybrid hasn't tested any other charge. The valence-band top is the perfect cell's highest level, moved by r²SCAN's step from its k-point to the true top, and the gap of 5.1 eV is DD-RSH-CAM's by our DFT code. These values leave out spin–orbit coupling, which hardly changes the ground state's gap. DD-RSH-CAM's share of exact exchange falls from 100% at short range to 26% at long range, which is the inverse of the crystal's electronic permittivity, and is half way between at 0.3 Å.", "This Mg has no valence electron left to give once the defect's charge is −1, so at +1 the further holes are on the host's atoms. Only the nearest neighbours are listed, so longer bonds may be left out.", "The remaining notes are on the crystal's structure and ground state.", "The gap in r²SCAN is typically 20 to 30% too narrow, by our tests."], "caution": "Some of these results are doubtful; see the notes after them.", "values": {"host_band_gap_eV": 5.06, "stable_charges": [1, 0, -1], "further_charges_may_be_stable": true, "transition_levels": [{"charges": "+1/0", "above_valence_band_eV": 0.92, "below_conduction_band_eV": 4.14}, {"charges": "0/-1", "above_valence_band_eV": 2.01, "below_conduction_band_eV": 3.05}]}, "structure": {"cell": {"a": 6.556, "b": 8.894, "c": 11.816}, "sites": [["La", "4c", 0, 0.2552, 0.25], ["Sb", "4a", 0, 0, 0], ["Sb", "8f", 0, 0.3783, 0.5917], ["O", "4c", 0, 0.5607, 0.25], ["O", "8f", 0, 0.1638, 0.6151], ["O", "8f", 0, 0.3961, 0.074], ["O", "16h", 0.196, 0.112, 0.0984]], "relaxed_in": "r²SCAN", "starting_structure": "a measured one from the Crystallography Open Database"}, "ground_state": {"method": "r²SCAN", "program": "our DFT code", "energy_above_hull_meV_per_atom": 0, "magnetic_order": "none"}, "notes_on_the_results": {"notes": ["As the Fermi level rises through the gap, the defect's charge goes from +1 to 0, then −1. (+1/0) lies 0.92 eV above the valence-band top and 4.14 eV below the conduction-band bottom. (0/−1) lies 2.01 eV above the valence-band top and 3.05 eV below the conduction-band bottom.", "Counting from the valence-band top, the study from r²SCAN's energies, in HSE06's gap of 3.5 eV, has (0/−1) at 0.97 eV. That puts (0/−1) 2.54 eV below HSE06's conduction-band bottom. That study's energy at a charge of 0 isn't plain r²SCAN's, whose self-interaction tends to spread a carrier. The trapped hole's energy is taken from its orbital, as calculated in the same structure without that carrier.", "At a charge of −1, it has 4 O at 2.15 Å, where La had 7 O at 2.43 to 2.72 Å (of which 3 O are now 2.88 to 3.93 Å away), and lies 0.8 Å off the site. At a charge of 0, with one unpaired electron and 83% of the atoms' spin on one O, it has 4 O at 2.10 to 2.14 Å, where La had 7 O at 2.43 to 2.72 Å (of which 3 O are now 2.99 to 4.13 Å away), and lies 1.0 Å off the site. At a charge of +1, it has 4 O at 2.08 to 2.11 Å, where La had 7 O at 2.43 to 2.72 Å (of which 3 O are now 2.80 to 3.08 Å away), and lies 0.5 Å off the site, and one O atom has moved 1.3 Å off its site, and two O have formed a bond of 1.53 Å.", "At a charge of +1, DD-RSH-CAM leaves a force of 1.7 eV/Å, net of any in the perfect cell, on an atom, so that state might gain up to some tenths of an eV by relaxing. With self-interaction taken out, the study in r²SCAN traps a hole 0.97 eV from the valence-band top, at a charge of 0. Methods can differ by half an eV or more on such a carrier, even on one structure.", "No starting structure put a second hole into the first one's distortion, so a state with two may lie lower than any here, which would deepen its level or add one.", "In the study in r²SCAN, the last hole at a charge of +1 is bound hardly more deeply, if at all, than one that traps itself in the perfect crystal, which gains 0.43 eV with its self-interaction avoided. So it may belong or pass to the host, and that charge may not be stable. In our tests on nine oxides of Zn, Cd or main-group metals, DD-RSH-CAM's gap was always wider than the measured one, by 0.7 eV on average. So this gap may be too wide, and levels may lie nearer one edge or both than is given.", "The remaining notes are on the crystal's structure and ground state.", "The crystal's relaxation began in space group P2_1/m with 26 atoms in the primitive cell, and ended within 0.03 Å of the higher symmetry of space group Cmcm."]}, "run_times": {"this_property": ["Our DFT code, r²SCAN DFPT permittivity and Born charges with their ground state (26 atoms, 48 k-points, further k-points of its own for the field's response): 70 s on 16 vCPUs (AMD EPYC).", "Our DFT code, RPA@r²SCAN dielectric matrix at one q-point with its ground state (26 atoms, 3 k-points, 1,437 empty bands, 150 eV screening cutoff): 53 s on 16 vCPUs (AMD EPYC).", "Our DFT code, DD-RSH-CAM single point (26 atoms, 24 k-points): 2.7 min on 16 vCPUs (AMD EPYC).", "Our DFT code, r²SCAN single point (26 atoms, 24 k-points): 29 s on 4 vCPUs (Intel Xeon).", "Our DFT code, r²SCAN single point (26 atoms, 120 k-points): 14 s on 16 vCPUs (AMD EPYC).", "Our DFT code, HSE06 single point (26 atoms, 24 k-points): 1.8 min on 16 vCPUs (AMD EPYC).", "Our DFT code, r²SCAN single point with band energies (26 atoms, 72 k-points, bands at 4 k-points): 9 s on 16 vCPUs (AMD EPYC).", "Our DFT code, r²SCAN DFPT Γ-point phonons, permittivity and Born charges with their ground state (26 atoms, 48 k-points, further k-points of its own for the field's response): 2.1 min on 16 vCPUs (AMD EPYC).", "pydefect, finite-size charge corrections, 17 runs: 2 to 3 s each on 4 vCPUs, summing to 39 s.", "Its runs, timed or not, include those on the perfect crystal, and the semilocal search for the defect's structures."]}}